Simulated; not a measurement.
{"formula": "PbAsF5", "space_group": "P1", "property": "refractive index and optical absorption", "method": {"name": "r²SCAN with spin–orbit coupling, by independent particles, with the shift that would give HSE06's gap without the coupling, and without excitons, local fields or phonons", "program": "dft", "known_error": "In our tests it missed 15 measured gaps of compounds of Tl, Pb or Bi by 0.4 eV on average, mostly too low, and eight refractive indices were 4% too high."}, "notes": ["Each transition is smeared by 0.1 eV, which limits how well an onset is placed.", "In our tests on five halides of Tl or Pb, HSE06's gap with the coupling was 0.4 to 1.0 eV narrower than the measured one.", "The remaining notes are on the crystal's structure and ground state.", "Without spin–orbit coupling, the gap in r²SCAN of a halide of Tl or Pb is typically about 10% too narrow.", "With spin–orbit coupling a gap in r²SCAN is usually too narrow, so it needn't be nearer the real one than the gap without."], "structure": {"cell": {"a": 3.997, "b": 4.444, "c": 6.823, "alpha": 96.01, "beta": 99.66, "gamma": 116.56}, "sites": [["Pb", "1a", 0, 0, 0], ["As", "1a", 0.6991, 0.2413, 0.5152], ["F", "1a", 0.2148, 0.9564, 0.3934], ["F", "1a", 0.3049, 0.6024, 0.9893], ["F", "1a", 0.5214, 0.1412, 0.7635], ["F", "1a", 0.6111, 0.5949, 0.5507], ["F", "1a", 0.7227, 0.2899, 0.234]], "relaxed_in": "r²SCAN", "starting_structure": "a calculated one from the Alexandria database"}, "values": {"refractive_index_at_long_wavelengths": 1.75, "electronic_permittivity": 3.05, "refractive_index_at_589_nm": 1.78, "refractive_index_at_589_nm_by_polarisation": {"at 33° from a": 1.74, "at 29° from b": 1.77, "at 32° from c": 1.82}, "birefringence_at_long_wavelengths": 0.07, "birefringence_at_589_nm": 0.078, "abbe_number": 35, "onset_of_direct_absorption_at_1_per_μm_eV": 5.57, "onset_above_band_gap_eV": 0.23, "onset_of_direct_absorption_at_10_per_μm_eV": 5.73, "direct_absorption_at_589_nm_per_μm": 0, "efficiency_of_an_ideal_solar_cell_0.5_μm_thick_by_direct_absorption_percent": 0.0}, "ground_state": {"method": "r²SCAN", "program": "dft", "energy_above_hull_meV_per_atom": 43, "magnetic_order": "none"}, "notes_on_the_results": {"notes": ["Every transition is moved up by 0.97 eV, which without the coupling would make the least direct gap 5.94 eV, as in HSE06. The coupling narrows r²SCAN's least direct gap by 0.36 eV, to 4.61 eV, which the shift makes 5.57 eV. It narrows r²SCAN's band gap by 0.36 eV, and the same change turns the 5.71 eV in HSE06 into 5.35 eV.", "The polarisations' onsets lie close together: their spread, from where one reaches 1 per μm to where all do, is 0.03 eV.", "Up to 13 eV, the mean ε₂, smoothed by 0.1 eV, has peaks of 3.1 at 6.4 eV, 3.6 at 8.0 eV and 3.5 at 9.7 eV.", "Without the coupling, by the same functional and shift, absorption would reach 1 per μm at 6.00 eV, which is 0.29 eV above its band gap of 5.71 eV; the spread between polarisations would be 0.47 eV; the index at 589 nm would be 1.76; the Abbe number would be 39.9; a film's efficiency would be 0.0%."]}, "run_times": {"this_property": ["r²SCAN single point, 2 runs (7 atoms): 7 s (90 k-points) and 35 s (432 k-points) on 4 vCPUs (Intel Xeon).", "HSE06 single point with band energies (7 atoms, 60 k-points, bands at 8 k-points): 23 s on 16 vCPUs (Intel Xeon).", "r²SCAN+SOC single point with band energies (7 atoms, 90 k-points, with a search for the band edges over many further k-points): 19 s on 16 vCPUs (Intel Xeon).", "r²SCAN+SOC single point with independent-particle optics (7 atoms, 126 k-points, 3,402-point k-mesh for the optics, 110 bands): 7.3 min on 16 vCPUs (Intel Xeon).", "r²SCAN single point with independent-particle optics (7 atoms, 126 k-points, 3,402-point k-mesh for the optics, 55 bands): 89 s on 16 vCPUs (Intel Xeon).", "r²SCAN single point with independent-particle optics (7 atoms, 168 k-points, 55 bands, k·p interpolation between the k-points): 36 s on 4 vCPUs (Intel Xeon).", "Together these used 2.6 vCPU-hours."]}}